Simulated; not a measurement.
{"formula": "YGa2", "space_group": "I4_1/amd", "property": "relaxed structure and formation energy", "method": {"name": "r²SCAN", "program": "dft", "known_error": "On alloys and other crystals with few anions or none in our tests, it missed measured formation enthalpies by 0.05 eV per atom and volumes by 1.5% on average. Its competing phases and elements may have used any of our builds. Put on one zero, their energies agreed within 0.13 meV per atom in nine of ten, but about one magnetic run in fifty ended in another state."}, "notes": ["A learned potential took the relaxation's first steps, and DFT finished it. No distortion of lower symmetry was looked for, except any that an order of spins or orbitals brings, so the crystal may be unstable against one.", "The hull is built from a list of measured and predicted phases of these elements, in the same method. Most of those were relaxed by a learned potential and then loosely by DFT, which in a few left the potential's cell as it was.", "In our tests the cohesive energies of 22 transition metals missed by 0.4 eV per atom on average, and a compound carries its elements' errors in proportion.", "The states at the Fermi level are averaged over about 0.1 eV.", "The formation energy is relative to hcp Y (ferromagnetic in r²SCAN, unlike the real metal; the moments lower that metal by about 40 meV per Y atom) and α-Ga."], "structure": {"origin_choice": 2, "cell": {"a": 4.147, "c": 14.554}, "sites": [["Y", "4a", 0, 0.75, 0.125], ["Ga", "8e", 0, 0.25, 0.2923]], "relaxed_in": "r²SCAN", "before_relaxation": {"source": "a calculated one from the Alexandria database", "space_group": "I4_1/amd", "origin_choice": 2, "cell": {"a": 4.162, "c": 14.712}, "sites": [["Y", "4a", 0, 0.75, 0.125], ["Ga", "8e", 0, 0.25, 0.2923]]}}, "values": {"formation_energy_eV_per_atom": -0.759, "energy_above_hull_meV_per_atom": 14, "cohesive_energy_eV_per_atom": 4.03, "band_gap_eV": 0.0, "states_at_fermi_level_per_eV_per_atom": 0.43, "unenhanced_sommerfeld_coefficient_mJ_per_K2_per_mol_of_atoms": 1.03, "density_g_per_cm3": 6.06, "volume_Å3_per_atom": 20.86, "magnetic_order": "none", "dimensions_of_bonding": 3, "is_polar": false, "nearest_neighbours_Å": {"Ga–Ga": 2.41, "Y–Ga": 3.17}, "neighbours": {"Y": "12 Ga (8 at 3.17 and 4 at 3.20 Å)", "Ga": "3 Ga at 2.41 Å and 6 Y (4 at 3.17 and 2 at 3.20 Å)"}, "lowest_mixture_of_other_formulas": [{"formula": "Y2Ga5", "space_group": "C2/m", "share_of_atoms": 0.583, "formation_energy_eV_per_atom": -0.669, "structure_is_by_analogy": true}, {"formula": "Y2Ga3", "space_group": "Cmcm", "share_of_atoms": 0.417, "formation_energy_eV_per_atom": -0.769, "structure_is_from": "Alexandria"}], "energy_above_that_mixture_meV_per_atom": -48}, "measured": ["Measured on YGa2 (C32, P6/mmm): band gap 0 eV (a metal, no gap).", "Measured on YGa2 (P6/mmm): formation enthalpy -204.3 kJ/mol, or -0.7058 eV/atom (powder, high-temperature direct synthesis calorimetry).", "Measured on YGa2 (P6/mmm): formation enthalpy -0.7058 eV/atom (powder, high-temperature direct synthesis calorimetry).", "Measured on YGa2 (P6/mmm): formation enthalpy -204.3 kJ/mol (powder, high-temperature direct synthesis calorimetry).", "Measured on YGa2 (P6/mmm): volume 21.10 Å³/atom (diffraction).", "Measured on YGa2 (P6/mmm): volume 21.05 Å³/atom (diffraction)."], "notes_on_the_results": {"notes": ["The crystal lies 14 meV per atom above another structure of this formula, a measured one (COD 1523117) in space group P6/mmm. That structure has a formation energy of −0.773 eV per atom and 20.8 Å³ per atom, and is listed with 3 atoms in its primitive cell. On its own mesh of k-points, that structure's gap is zero in r²SCAN.", "No lower state came from starting with parallel spins."]}, "run_times": {"relaxation_and_ground_state": ["The learned potential PET-MAD, first guess at the structure, which DFT may not use (6 atoms): 9 s on 4 vCPUs (AMD EPYC).", "r²SCAN single point, 5 runs (6 atoms): from 5 s (243 k-points, light settings) to 8 s (800 k-points) on 4 vCPUs (AMD EPYC), summing to 35 s.", "r²SCAN relaxation (6 atoms, 400 k-points, 5 steps): 12 s on 4 vCPUs (AMD EPYC).", "r²SCAN single point with band energies (6 atoms, 400 k-points, bands at 172 k-points): 14 s on 4 vCPUs (AMD EPYC).", "Together these used 4.7 vCPU-minutes."]}}